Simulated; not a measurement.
{"formula": "K2CeNp2S6", "space_group": "C2/m", "property": "magnetic ground state among collinear orders", "method": {"name": "r²SCAN+rVV10", "program": "dft", "known_error": "On compounds of Ce, Yb and the actinides in our tests, it told rightly whether a magnet has a net moment or is an antiferromagnet in 29 of 41, and gave moments to 30 of 43 that have no magnetic order."}, "notes": ["The moments are spins alone, and a site's is that within a sphere whose radius is about 0.4 of its atom's shortest bond.", "A label such as S1 counts that element's sites, in the structure's order.", "The values with spin–orbit coupling rest on a further run, with no atom moved and the spins started along c. All the others leave it out. A small change in Ce's spin doesn't show that the coupling matters little.", "r²SCAN leaves the 4f electron of trivalent Ce at the Fermi level, which can make an insulator a metal. A partly filled 4f shell has several states in r²SCAN, and a calculation can end in one that is up to 0.1 eV per atom above the lowest.", "A partly filled 5f shell has several states in r²SCAN, and a calculation can end in one that is up to 0.1 eV per atom above the lowest, with another gap and another ranking of the magnetic orders.", "The moments on neptunium are the spins alone, without the orbital moment, which opposes the spin and is usually as large or larger. The real moments on neptunium, and their order, may be quite different, or they may vanish.", "r²SCAN puts the filled 5f levels of neptunium too high and the empty ones too low, so the real gap may be much wider than r²SCAN's.", "The ground state's two gaps alone don't show whether spin–orbit coupling has inverted the bands.", "The moment on Ce is the spin alone, without the orbital moment, which opposes the spin and is usually larger."], "caution": "Some of these results are doubtful; see the notes after them.", "structure": {"cell": {"a": 7.088, "b": 12.276, "c": 7.706, "beta": 107.75}, "sites": [["K", "4g", 0, 0.1671, 0], ["Ce", "2c", 0, 0, 0.5], ["Np", "4h", 0, 0.3345, 0.5], ["S", "4i", 0.2639, 0, 0.299], ["S", "8j", 0.2316, 0.1683, 0.6997]], "relaxed_in": "r²SCAN+rVV10", "starting_structure": "a calculated one from the Alexandria database"}, "values": {"magnetic_order": "ferromagnetic", "kind_of_order_is_decided_in_this_method": false, "net_moment_μB_per_formula_unit": 8.0, "magnetisation_T": 0.29, "site_moments_μB": {"Ce": 0.64, "Np": 3.44, "S1": -0.06, "S2": -0.06}, "with_spin_orbit": {"sizes_of_spin_moments_μB": {"Ce": 0.64, "Np": 3.28}, "net_spin_moment_μB_per_formula_unit": 7.73}, "without_it_on_the_same_k_points": {"sizes_of_spin_moments_μB": {"Ce": 0.64, "Np": 3.45}, "net_spin_moment_μB_per_formula_unit": 8.0}, "list_of_orders": null}, "ground_state": {"method": "r²SCAN+rVV10", "program": "dft", "energy_above_hull_meV_per_atom": 38}, "notes_on_the_results": {"notes": ["The magnetic order is undecided, since the lowest states are too close to rank with confidence. One of them has opposed spins and no net moment, and the values are for another.", "This is the lowest state found from 16 collinear starts. With the full k-points, and relaxed only where that promised a gain, the best other state lies within 0.1 meV per Ce or Np atom of it.", "The runs that ranked the magnetic orders may have filled the f orbitals differently, so the energies of the first, rougher runs aren't listed.", "A run with spin–orbit coupling can settle in several states, so it was started both afresh and from the saved density of a run without the coupling. The start from the density gives the values with the coupling, since it ended 19 meV per Ce or Np atom below the fresh start, which had no gap, or one under 0.05 eV. These starts can't rule out a still lower state. Each run that read the density was on the DFT code, and its time includes a repeat of the run that saved it."]}}